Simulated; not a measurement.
{"formula": "Ni2Pd3Zn", "space_group": "Cmmm", "property": "magnetic ground state among collinear orders", "method": {"name": "r²SCAN", "program": "dft", "known_error": "On metals of V to Ni other than oxides and halides in our tests, it told rightly whether a magnet has a net moment or is an antiferromagnet in 82 of 96, made strong magnets' net moments 14% too large on average, and gave moments to 13 of 22 that have no magnetic order. Its competing phases and elements may have used any of our builds. Put on one zero, their energies agreed within 0.13 meV per atom in nine of ten, but about one magnetic run in fifty ended in another state."}, "notes": ["The moments are spins alone, and a site's is that within a sphere whose radius is about 0.4 of its atom's shortest bond.", "A label such as Ni1 counts that element's sites, in the structure's order.", "Moments that are too large can reverse the polarisation's sign, as they do in iron.", "In our tests r²SCAN made most magnetic metals' net moments too large, a few by over half. A weak moment can be several times too large, and even a large one may not be real."], "caution": "Some of these results are doubtful; see the notes after them.", "values": {"magnetic_order": "ferromagnetic", "kind_of_order_is_decided_in_this_method": true, "net_moment_μB_per_formula_unit": 2.27, "magnetisation_T": 0.33, "site_moments_μB": {"Ni1": 1.1, "Ni2": 0.84, "Ni3": 1.07, "Pd1": 0.14, "Pd2": 0.12}, "spin_polarisation_at_fermi_level_percent": -68, "list_of_orders": [{"order": "parallel spins", "energy_meV_per_magnetic_atom": 0}, {"order": "spins opposed in none of the Ni3–Ni3 pairs at 2.96 Å, none of the Ni1–Ni3 pairs at 2.98 Å, all of the Ni1–Ni2 pairs at 3.01 Å and none of the Ni1–Ni3 pairs at 4.20 Å", "energy_meV_per_magnetic_atom": 8.0}, {"order": "spins opposed in none of the Ni3–Ni3 pairs at 2.96 Å, none of the Ni1–Ni3 pairs at 2.98 Å, half of the Ni1–Ni2 pairs at 3.01 Å and none of the Ni1–Ni3 pairs at 4.20 Å", "energy_meV_per_magnetic_atom": 10.2}, {"order": "spins opposed in all of the Ni3–Ni3 pairs at 2.96 Å, none of the Ni1–Ni3 pairs at 2.98 Å, none of the Ni1–Ni2 pairs at 3.01 Å and all of the Ni1–Ni3 pairs at 4.20 Å", "energy_meV_per_magnetic_atom": 29}]}, "structure": {"cell": {"a": 4.226, "b": 12.67, "c": 5.972}, "sites": [["Ni", "2a", 0, 0, 0], ["Ni", "2d", 0, 0, 0.5], ["Ni", "4i", 0, 0.3326, 0], ["Pd", "4l", 0, 0.5, 0.2464], ["Pd", "8n", 0, 0.1668, 0.2483], ["Zn", "4j", 0, 0.3366, 0.5]], "relaxed_in": "r²SCAN", "starting_structure": "a calculated one from the Alexandria database"}, "ground_state": {"method": "r²SCAN", "program": "dft", "energy_above_hull_meV_per_atom": 76}, "notes_on_the_results": {"notes": ["By their coarse meshes of k-points, the list's energies can be several meV off.", "The polarisation is averaged over about 0.1 eV, and is negative since it favours the minority spin.", "This is the lowest state found from 20 collinear starts. The list's distances and energies, per Ni, are from rougher runs with fewer k-points, on the structure relaxed from parallel spins. With the two compared states relaxed and with the full k-points, the best other state lies 8.8 meV per Ni higher. The list leaves out further states, from +30 up."]}}